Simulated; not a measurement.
{"formula": "AgCdAsO4", "space_group": "Fdd2", "property": "electric field gradients and quadrupole couplings", "method": {"name": "r²SCAN", "program": "dft", "known_error": "In our tests on 74 crystals, 83 quadrupole couplings of various elements lay typically 10% from the measured ones, and within 25% four times in five, though small ones can be far off."}, "notes": ["The gradients are for atoms at rest. Vzz is the tensor's principal value of largest size. A coupling is the size of eQVzz/h, for the isotope's tabulated quadrupole moment Q (Stone, IAEA, INDC(NDS)-0833, 2021). A site's number counts its element's sites in the structure's order.", "The remaining notes are on the crystal's structure and ground state.", "r²SCAN puts Cu's and Ag's filled d levels too high, so such a compound's gap is typically 0.8 to 1.5 eV too narrow, and can close."], "caution": "Some of these results are doubtful; see the notes after them.", "values": {"sites": {"Ag": {"Vzz_1e21_V_per_m2": -9.98, "asymmetry": 0.67}, "Cd": {"Vzz_1e21_V_per_m2": 7.94, "asymmetry": 0.85}, "As": {"Vzz_1e21_V_per_m2": 3.07, "asymmetry": 0.05, "Vzz_axis": "at 88° to its shortest bond (to O)", "isotope": "75As", "quadrupole_coupling_size_MHz": 23.1, "highest_NQR_line_MHz": 11.6}, "O1": {"Vzz_1e21_V_per_m2": 12.6, "asymmetry": 0.38, "isotope": "17O", "quadrupole_coupling_size_MHz": 7.82, "highest_NQR_line_MHz": 2.28}, "O2": {"Vzz_1e21_V_per_m2": 11.3, "asymmetry": 0.38, "isotope": "17O", "quadrupole_coupling_size_MHz": 7.02, "highest_NQR_line_MHz": 2.05}}}, "structure": {"cell": {"a": 6.067, "b": 12.441, "c": 10.112}, "sites": [["Ag", "8a", 0, 0, 0], ["Cd", "8a", 0, 0, 0.3588], ["As", "8a", 0, 0, 0.6712], ["O", "16b", 0.0687, 0.1834, 0.0181], ["O", "16b", 0.1226, 0.3341, 0.8123]], "relaxed_in": "r²SCAN", "starting_structure": "a calculated one, made by putting other elements into a structure from the Materials Project or the Crystallography Open Database and relaxing it with the learned potential PET-OMat"}, "ground_state": {"method": "r²SCAN", "program": "dft", "energy_above_hull_meV_per_atom": 0, "magnetic_order": "none"}, "notes_on_the_results": {"notes": ["Among the atoms of As, Vzz lies along 2 different directions.", "By Löwdin's projections, As's p orbital along the axis of Vzz holds 0.68 electrons, and the two across it 0.68 each on average. These counts move charge from anions to cations, so they compare only between sites with like neighbours, and to about 0.03 electron. In our tests an imbalance of under 0.2 electron followed the gradient poorly.", "Where the asymmetry is near 1, Vzz's sign and axis say little."]}, "run_times": {"this_property": ["r²SCAN single point with electric field gradients (14 atoms, 180 k-points): 35 s on 4 vCPUs (Intel Xeon).", "r²SCAN single point (14 atoms, 180 k-points): 77 s on 4 vCPUs (Intel Xeon).", "Together these used 7.5 vCPU-minutes."]}}